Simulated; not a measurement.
{"step": "MoH2* + H* → MoH* + H2*", "face": "Mo₃Si(110)", "about": "Part of a network of reactions for the thermal atomic layer deposition of Mo3Si on itself. The slab was cut from the crystal at rev-vdW-DF2's lattice (a = 4.891 Å), and is 6.7 Å thick, with its lowest 44% of atoms held and Si outermost. In rev-vdW-DF2 it had the lowest surface energy of 15 endings of 5 low-index faces that aren't polar, each in its smallest cell, at chemical potentials midway between those of the film's equilibria with its two neighbouring solids. In rev-vdW-DF2's tests of this slab with Cl, CO and an adatom, a finer k-mesh than the energies' moved an energy of adsorption by up to 0.008 eV (0.5%), a wider cell (where the site was the same) by 0.005 eV (0.3%), and more held layers by 0.05 eV (3.1%), where the percentages are of those energies' mean size.", "method": "Plane-wave PAW DFT in our DFT code. rev-vdW-DF2 made the structures and vibrations, from starts that learned potentials proposed, and r²SCAN+rVV10, optB88-vdW and RPBE are single points on those structures. optB88-vdW is close kin to rev-vdW-DF2, so their agreement shows little, and RPBE has no dispersion, so it binds large fragments too weakly. A star marks what is adsorbed. Each fragment is alone in its cell on a clean face, where a film that grows is crowded and rough. Energies are electronic, with no zero-point energy unless they say so. The slab is Mo48Si24, with its lowest 32 atoms held, in a cell of 1.35 nm² by 22.5 Å, with a dipole correction. Its k-mesh is 2×2 shifted for structures and 3×3 shifted for energies, which are extrapolated from a Gaussian smearing of 0.2 eV. Each energy had a search for lower electronic states. rev-vdW-DF2's also tested for a magnet, and the other methods have spin only where it found one. Wavenumbers are with the slab held still, so by the reduced mass the stretch of a bond to one of its atoms is too low, by up to about half where that atom is much the lighter. Reactants and products are each at their lowest found, and apart, from runs that aren't among those timed here. For a metal complex that any cycle doses, a whole silane, H2, O2, O3 and N2O, that is only among the forms in which it lands from the gas. Atoms count as bonded within 1.22 times the sum of their covalent radii plus 0.1 Å, and hollows of different stacking aren't told apart.", "search": "The learned potential PET-MAD began 18 scans and 40 guesses with the bonds half made, and refined the lowest, which it also tried at 24 other places. Another learned potential climbed from 32 copies of the lowest tops. DFT tried 1 of the lowest paths, and a lower one may exist. Moves between sites and conformers are taken to be faster than the step. One calculator jumped between all these structures, which is the likely cause of any warning on its trajectory's energy.", "known_errors": ["Against 15 barriers of small molecules on Ru, Rh, Ir and NiAl, derived from measurements (three are those of functionals that match molecular beams, one of them RPBE), the mean absolute error was 0.41 eV (46% of the mean size) in rev-vdW-DF2, 0.50 (55%) in r²SCAN+rVV10, 0.35 (39%) in optB88-vdW and 0.16 (18%) in RPBE. On average rev-vdW-DF2 put the 7 from the gas 0.56 eV (77%) too low, the 5 splittings on the surface 0.29 eV (31%) too low and the 3 recombinations 0.28 eV (22%) too high. In rev-vdW-DF2, 29 differences between them of over 0.2 eV (0.87 on average) were 58% off, and 86% had the right sign. So rev-vdW-DF2 missed our pass mark (0.2 eV and 25%, with differences under 50% off and 85% right in sign). RPBE met it. Trends between faces are barely tested. No measured case had a halogen, a precursor or a large ligand, or was on Mo or a silicide.", "In all 26 whole reactions that were checked against tabulated enthalpies (of metal halides, carbonyls and RuO₄), all four methods put the way from the gaseous precursor to the film too far uphill, by a mean 1.6 to 1.9 eV a molecule (47% to 57% of the mean size). Their spread doesn't show this error, and how it's shared among the steps is unknown.", "A random 162 steps were searched again on PET-MAD alone, about three times as hard and from another seed. In rev-vdW-DF2 its top was over 0.1 eV lower (about 14% of a typical barrier) in 24, and that much higher in 11. Only 10 of the lower ones were converged saddles that lead to the products, and those were at most 0.5 eV lower.", "As a test of the program alone, VASP made r²SCAN+rVV10 single points on the same structures for 1099 steps of smaller fragments without spin. Its barriers differed from our DFT code's by a mean 0.004 eV (0.6% of their mean size), and by at most 0.03."], "outcome": "The top is a saddle that was converged on DFT's forces, with a negative curvature along its mode. DFT relaxations from its two sides gave the structures before and after it. Those could stop at 0.05 eV/Å, so either may be a shelf and no true minimum.", "top_above_the_reactants_eV": {"rev-vdW-DF2": 0.21, "r²SCAN+rVV10": 0.3, "optB88-vdW": 0.19, "RPBE": 0.22, "range": "0.11 eV, 48% of their mean size (0.11 eV without RPBE)"}, "reaction_energy_eV": {"rev-vdW-DF2": -0.04, "r²SCAN+rVV10": 0.01, "optB88-vdW": -0.06, "RPBE": -0.06, "range": "0.07 eV, of values near zero (0.07 eV without RPBE)", "signs": "too near zero to tell"}, "rates": {"about": "By transition-state theory, at kT/h over the highest in free energy of the top and the two sides, with no tunnelling, diffusion or count of equivalent paths. Where two fragments meet, a constant is per site, and is to be multiplied by both coverages. The adsorbate's atoms vibrate harmonically on a rigid slab, with imaginary modes and those under 50 cm⁻¹ raised to that, which understates the entropy of what is loosely bound.", "°C": [200, 300, 400], "forward": {"rev-vdW-DF2_zero_point_change_to_the_top_eV": -0.07, "rev-vdW-DF2_prefactor_over_the_top_at_300_°C_per_s": "1.5e+13", "log10_rate_constant_per_s": {"rev-vdW-DF2": [11.6, 11.9, 12.2], "r²SCAN+rVV10": [10.5, 11.1, 11.5], "optB88-vdW": [11.8, 12.1, 12.3], "RPBE": [11.4, 11.8, 12.1], "range": [1.3, 1.0, 0.8], "range_without_RPBE": [1.3, 1.0, 0.8]}}, "backward": {"rev-vdW-DF2_zero_point_change_to_the_top_eV": -0.11, "rev-vdW-DF2_prefactor_over_the_top_at_300_°C_per_s": "7.2e+12", "log10_rate_constant_per_s": {"rev-vdW-DF2": [11.5, 11.7, 11.9], "r²SCAN+rVV10": [10.8, 11.2, 11.5], "optB88-vdW": [11.4, 11.7, 11.9], "RPBE": [11.0, 11.4, 11.6], "range": [0.7, 0.5, 0.4], "range_without_RPBE": [0.7, 0.5, 0.4]}}}, "in_rev-vdW-DF2": {"apart": {"MoH2*": "Mo to 3 Mo and 2 Si; H to 1 Si; H to 1 Mo", "H*": "H to 3 Mo", "MoH*": "Mo to 3 Mo and 2 Si; H to 1 Mo", "H2*": "H to 1 Mo (×2)"}, "along_the_path": {"before": {"eV_against_the_top_on_the_structures_mesh": -0.22, "parting_Mo1–H3_Å": 1.87, "forming_H3–H4_Å": 1.93, "bonded": "Mo to 4 Mo and 2 Si; H to 1 Mo (×3)"}, "top": {"eV_against_the_top_on_the_structures_mesh": 0.0, "parting_Mo1–H3_Å": 2.25, "forming_H3–H4_Å": 1.15, "bonded": "Mo to 4 Mo and 2 Si; H to 1 Mo (×3)"}, "after": {"eV_against_the_top_on_the_structures_mesh": -0.18, "parting_Mo1–H3_Å": 3.23, "forming_H3–H4_Å": 0.85, "bonded": "Mo to 3 Mo and 2 Si; H to 1 Mo (×3)"}}, "at_the_top": {"bonds_to_the_slab_Å": {"Mo1–Si(s)": [2.47, 2.49], "Mo1–Mo(s)": [2.54, 2.55, 3.1, 3.38], "H2–Mo(s)": [1.88], "H3–Mo(s)": [1.84], "H4–Mo(s)": [1.76]}, "own_bonds_Å": {"Mo1–H2": 1.9}, "bader_charge_e": -0.39, "bader_charges_e": {"Mo1": 0.35, "H2": -0.39, "H3": -0.18, "H4": -0.17}, "work_function_eV": {"clean": 4.7, "with_it": 4.56}, "d_band_centre_of_the_bonded_atoms_when_clean_eV": -0.34, "largest_move_of_a_slab_atom_Å": 0.29, "wavenumbers_cm-1": "791i 112 173 203 357 521 544 576 1076 1377 1424 1739", "structure_Å": "Mo1 0.00 0.00 0.86; H2 -0.37 -1.79 1.38; H3 -0.06 2.22 1.22; H4 -0.02 3.36 1.39; Mo(s) -0.23 0.54 -1.61; Mo(s) 1.78 -0.89 -1.51; Mo(s) 0.11 3.15 -0.36; Mo(s) -0.59 -2.10 -0.46; Si(s) 1.95 1.31 0.06; Si(s) -2.34 -0.16 0.11"}}, "run_times": ["a search for a fragment's poses with the learned potential PET-MAD (75 atoms): 147 s on 16 vCPUs (AMD EPYC).", "a search for a step's saddles with the learned potential PET-MAD (76 atoms): 2,218 s on 16 vCPUs (Intel Xeon).", "rev-vdW-DF2 search for a saddle and its ends in our DFT code, with the learned potential PET-MAD choosing the steps (76 atoms): 295 s on 16 vCPUs (AMD EPYC).", "rev-vdW-DF2 relaxation of a slab in our DFT code (72 atoms): 31 s on 16 vCPUs (AMD EPYC).", "rev-vdW-DF2 single point on a slab in our DFT code, with a search for lower electronic states, 3 runs (72 to 76 atoms): 19 to 259 s each on 16 vCPUs (AMD EPYC).", "r²SCAN+rVV10 single point on a slab in our DFT code, with a search for lower electronic states, 2 runs (72 to 76 atoms): 95 to 109 s each on 16 vCPUs (AMD EPYC).", "optB88-vdW single point on a slab in our DFT code, with a search for lower electronic states, 2 runs (72 to 76 atoms): 30 to 56 s each on 16 vCPUs (AMD EPYC).", "RPBE single point on a slab in our DFT code, with a search for lower electronic states, 2 runs (72 to 76 atoms): 39 to 124 s each on 16 vCPUs (AMD EPYC, Intel Xeon).", "searches for saddles and their ends with a learned potential, and not DFT (76 atoms): 41 s on one shared H100.", "rev-vdW-DF2 force constants of an adsorbate by finite differences in our DFT code (76 atoms): 275 s on 16 vCPUs (AMD EPYC)."]}